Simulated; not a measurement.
{"formula": "MgFe6P4", "space_group": "P-6m2", "property": "magnetocrystalline anisotropy and orbital moments", "method": {"name": "r²SCAN with spin–orbit coupling, in the projected form, by second variation, summed by tetrahedra, without the spins' canting", "program": "dft", "known_error": "On 20 ferromagnetic metals in our tests, given their measured structures and orders, it had the measured easy direction for 16 and the anisotropy constant within a factor of two for 10, but another order can reverse its sign. r²SCAN has no unique form for spins that can tilt. On 60 random magnets with small cells, in the DFT code but with smearing, older PAW data and coarser k-meshes, the spin–orbit part in its multicollinear form, which we trust less, differed from the projected form's by a median of 21%, and had the other sign for 6."}, "notes": ["The anisotropy is for 0 K, and includes the dipolar energy. We haven't tested the orbital moments against measurements.", "The remaining notes are on the crystal's structure and ground state.", "r²SCAN puts the magnetic metals Cr, Fe and Co too low in energy beside many of their compounds, so one that has been made can seem unstable, most of all where that element is among its competing phases.", "r²SCAN can give a metal moments that are too large, or that the real one lacks, and can choose the wrong order."], "caution": "Some of these results are doubtful; see the notes after them.", "structure": {"cell": {"a": 6.785, "c": 3.313}, "sites": [["Mg", "1a", 0, 0, 0], ["Fe", "3j", 0.5368, 0.4632, 0], ["Fe", "3k", 0.1987, 0.8013, 0.5], ["P", "1c", "1/3", "2/3", 0], ["P", "3k", 0.8213, 0.1787, 0.5]], "relaxed_in": "r²SCAN", "starting_structure": "a calculated one, made by putting other elements into a structure from the Materials Project or the Crystallography Open Database and relaxing it with the learned potential PET-OMat"}, "values": {"anisotropy_constant_MJ_per_m3": 0.026, "anisotropy_energy_meV_per_magnetic_atom": 0.0035, "easy_axis": "c", "hard_axis": "[110]", "direction_is_clear_of_the_k_point_error": false, "spin_magnetisation_T": 0.52, "orbital_moments_μB": {"spins along c": {"Fe1": 0.055, "Fe2": 0.034, "P2": 0.001}, "spins along [1 −1 0]": {"Fe1": 0.053, "Fe2": 0.042, "P2": -0.003}}}, "ground_state": {"method": "r²SCAN", "program": "dft", "energy_above_hull_meV_per_atom": 41, "magnetic_order": "ferrimagnetic", "kind_of_order_is_decided_in_this_method": false}, "notes_on_the_results": {"notes": ["In the calculated order, spins are parallel out to 2.64 Å, and opposed in 2/3 of the Fe1–Fe2 pairs at 2.68 Å and in 2/3 of the Fe2–Fe2 pairs at 2.74 Å. An element's sites are numbered as they come in the structure. The real crystal's pattern can be another.", "Spin–orbit coupling is added to the collinear state by second variation. In r²SCAN the spin moments within atomic spheres are Fe1 2.50 and 1.85; Fe2 2.16 and −1.44; P2 −0.01 and −0.03 μB.", "The easiest direction comes out as c. Spins along [1 −1 0] cost 0.0035 meV per magnetic atom more, and along [110], the hardest, 0.0297. The barrier between the first two is K = 0.0258 MJ/m³, to within about 0.0399 from the k-points and how they are summed. K is too near its error, so which direction is easier isn't settled. The order has less symmetry than the crystal, and these directions are for one of its domains.", "In meV per magnetic atom, the energy along [1 −1 0] less that along c is made of −0.0171 from spin–orbit coupling in second variation with smearing, −0.0110 from removing the smearing and +0.0316 from the dipolar fields between the atoms (without a sample's shape). Half the change in each element's spin–orbit energy is Mg −0.0001, Fe −0.0177, P +0.0006. That splits what two elements cause together equally between them, and would add up to the first part if second order were exact. The shares leave out what removing the smearing adds, so they are at best a rough guide to which element causes the anisotropy.", "Orbital moments are means over a site's atoms, projected on orthogonalised (Löwdin) atomic orbitals, in second variation, and positive where parallel to the atom's spin.", "The anisotropy field 2|K|/M would be 0.126 T and the hardness 0.35, but no field, magnetic hardness or energy product is given as a value, since K's sign isn't settled.", "The dipolar part is summed over the spin density of the run without spin–orbit coupling. It leaves out each atom's field on itself, taking an atom to be all the points that lie nearest to it. With touching spheres as the atoms, it would be +0.0317 meV per magnetic atom, in place of +0.0316.", "In its projected form, r²SCAN sees the spin density only along the direction that is being tested, so a tilt of the spins away from that direction has no exchange field. Symmetry lets the spins cant when they lie along some of these directions. The projected form leaves out the energy of that canting, which can exceed the whole anisotropy, and reverse its sign.", "The finest k-mesh has 3,168 points. The directions' energies are summed on it by tetrahedra, which have no smearing but converge more slowly with the k-mesh. The density, the spin and orbital moments and the elements' shares have a Gaussian smearing of 0.1 eV. The PAW data and the cutoff, of 561 eV, are the defaults of the DFT code.", "The remaining notes are on the crystal's structure and ground state.", "The magnetic order is undecided, since the lowest states are too close to rank with confidence.", "A non-collinear magnetic order, of which none was calculated, is likely to be lower.", "In its magnetic order, a distortion strains the crystal by up to 1.1% and shifts atoms by up to 0.09 Å, which is averaged out in the structure that is given."]}, "run_times": {"this_property": ["r²SCAN single point (11 atoms, 396 k-points, spin-polarised): 94 s on 4 vCPUs (Intel Xeon).", "NumPy and SciPy, dipolar sum over the spin density: 7 s on 4 vCPUs (Intel Xeon).", "r²SCAN single point with force-theorem magnetic anisotropy, continued from the converged state (11 atoms, 396 k-points, 3,168-point k-mesh for the non-self-consistent bands, spin-polarised): 13 min on 4 vCPUs (Intel Xeon).", "Together these used 57 vCPU-minutes."]}}